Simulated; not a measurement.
{"formula": "HgS2O7", "space_group": "P2_1/c", "property": "phonon spectrum", "method": {"name": "harmonic phonons by finite displacements in r²SCAN", "program": "The DFT code for the forces and phonopy 4.13 for the interpolation, with our own scripts for the force constants and sums", "known_error": "In our tests of r²SCAN on insulators without moments, the highest optical frequency at Γ, without any longitudinal shift, was typically 1.3% from the measured one (91 crystals) and the entropy at 298 K 1.2% (62), with nine in ten within about 6 and 4%, but one soft polar mode was 30% too low."}, "notes": ["The force constants are from frozen waves at 8 distinct wavevectors, on a superlattice that is at least 10 Å across.", "The LO–TO splitting is from Born charges and ε∞ found by perturbation theory with r²SCAN.", "The optical frequencies at Γ are without the shift of the longitudinal modes.", "The sums over the modes are given whether or not the crystal survives to each temperature, and leave out anharmonicity and thermal expansion.", "An instability between the calculated wavevectors could be missed, as could a weak one to a uniform strain.", "The Debye temperature is that of a Debye spectrum with the same mean frequency, and can lie far from the usual one, which rests on the sound waves.", "A negative frequency is an imaginary one.", "Wavevectors q are in the reciprocal axes of the conventional cell.", "The values leave out spin–orbit coupling.", "The remaining notes are on the crystal's structure and ground state.", "The gap in r²SCAN is typically 20 to 30% too narrow, by our tests."], "caution": "Some of these results are doubtful; see the notes after them.", "values": {"has_imaginary_modes": null, "highest_frequency_cm-1": 1319, "optical_frequencies_at_gamma_cm-1": [31, 31, 31, 36, 40, 44, 48, 48, 52, 60, 60, 66, 71, 74, 77, 80, 82, 84, 88, 96, 104, 105, 107, 115, 117, 123, 132, 134, 138, 138, 140, 141, 157, 162, 163, 167, 169, 195, 203, 205, 211, 221, 233, 243, 249, 315, 315, 319, 322, 327, 329, 331, 337, 344, 348, 350, 366, 432, 434, 435, 437, 490, 491, 493, 493, 516, 528, 530, 531, 534, 539, 544, 551, 564, 564, 568, 580, 580, 580, 580, 586, 646, 647, 647, 648, 723, 725, 736, 738, 741, 742, 767, 773, 1031, 1031, 1036, 1039, 1085, 1089, 1097, 1099, 1168, 1169, 1182, 1185, 1197, 1202, 1206, 1214, 1217, 1231, 1234, 1236, 1243, 1280, 1285, 1298], "highest_longitudinal_frequency_at_gamma_cm-1": 1319, "frequencies_at_zone_boundary_cm-1": {"q = (0, 1/2, 0)": [14, 14, 22, 22, 34, 34, 40, 40, 44, 44, 49, 49, 61, 61, 68, 68, 74, 74, 89, 89, 95, 95, 99, 99, 104, 104, 113, 113, 133, 133, 133, 133, 140, 140, 151, 151, 165, 165, 166, 166, 203, 203, 209, 209, 232, 232, 243, 243, 314, 314, 321, 321, 328, 328, 334, 334, 347, 347, 357, 357, 434, 434, 436, 436, 491, 491, 493, 493, 529, 529, 531, 531, 543, 543, 551, 551, 566, 566, 578, 578, 580, 580, 583, 583, 647, 647, 648, 648, 725, 725, 739, 739, 749, 749, 787, 787, 1033, 1033, 1041, 1041, 1088, 1088, 1098, 1098, 1169, 1169, 1184, 1184, 1199, 1199, 1209, 1209, 1228, 1228, 1234, 1234, 1280, 1280, 1299, 1299], "q = (0, 1/2, 1/2)": [24, 24, 32, 32, 35, 35, 38, 38, 49, 49, 60, 60, 64, 64, 71, 71, 77, 77, 83, 83, 86, 86, 94, 94, 110, 110, 115, 115, 131, 131, 133, 133, 143, 143, 144, 144, 156, 156, 162, 162, 192, 192, 217, 217, 240, 240, 242, 242, 317, 317, 319, 319, 332, 332, 332, 332, 349, 349, 354, 354, 431, 431, 438, 438, 492, 492, 492, 492, 523, 523, 532, 532, 533, 533, 553, 553, 566, 566, 571, 571, 583, 583, 588, 588, 646, 646, 648, 648, 729, 729, 734, 734, 741, 741, 787, 787, 1027, 1027, 1040, 1040, 1091, 1091, 1097, 1097, 1178, 1178, 1184, 1184, 1205, 1205, 1213, 1213, 1222, 1222, 1233, 1233, 1265, 1265, 1307, 1307], "q = (0, 0, 1/2)": [25, 25, 26, 26, 35, 35, 41, 41, 50, 50, 58, 58, 62, 62, 68, 68, 73, 73, 79, 79, 89, 89, 102, 102, 107, 107, 120, 120, 127, 127, 131, 131, 140, 140, 153, 153, 157, 157, 163, 163, 191, 191, 214, 214, 238, 238, 244, 244, 317, 317, 320, 320, 330, 330, 334, 334, 346, 346, 358, 358, 430, 430, 438, 438, 492, 492, 492, 492, 521, 521, 531, 531, 534, 534, 553, 553, 565, 565, 572, 572, 582, 582, 591, 591, 646, 646, 648, 648, 727, 727, 735, 735, 740, 740, 788, 788, 1027, 1027, 1040, 1040, 1090, 1090, 1097, 1097, 1176, 1176, 1185, 1185, 1204, 1204, 1215, 1215, 1218, 1218, 1235, 1235, 1266, 1266, 1307, 1307], "q = (1/2, 0, 0)": [29, 37, 37, 39, 43, 47, 49, 49, 50, 52, 56, 60, 66, 66, 67, 68, 75, 79, 90, 93, 96, 98, 99, 103, 114, 115, 117, 120, 124, 127, 130, 137, 140, 141, 147, 154, 160, 161, 167, 178, 178, 190, 196, 200, 230, 230, 243, 245, 318, 318, 319, 326, 330, 332, 335, 336, 347, 348, 354, 365, 427, 432, 432, 438, 490, 490, 493, 493, 518, 523, 530, 530, 532, 534, 536, 552, 563, 566, 567, 568, 580, 583, 586, 587, 646, 646, 647, 648, 723, 724, 726, 738, 740, 742, 744, 750, 1019, 1024, 1029, 1032, 1085, 1088, 1090, 1093, 1181, 1189, 1205, 1206, 1209, 1212, 1217, 1219, 1220, 1237, 1245, 1245, 1271, 1296, 1299, 1309], "q = (1/2, 1/2, 0)": [32, 32, 38, 38, 43, 43, 46, 46, 60, 60, 61, 61, 63, 63, 71, 71, 84, 84, 89, 89, 94, 94, 102, 102, 112, 112, 117, 117, 124, 124, 137, 137, 144, 144, 150, 150, 157, 157, 173, 173, 180, 180, 198, 198, 235, 235, 241, 241, 318, 318, 322, 322, 331, 331, 336, 336, 350, 350, 357, 357, 430, 430, 435, 435, 490, 490, 493, 493, 518, 518, 532, 532, 535, 535, 545, 545, 564, 564, 567, 567, 581, 581, 587, 587, 646, 646, 648, 648, 724, 724, 734, 734, 740, 740, 746, 746, 1024, 1024, 1028, 1028, 1088, 1088, 1091, 1091, 1185, 1185, 1206, 1206, 1210, 1210, 1220, 1220, 1226, 1226, 1242, 1242, 1288, 1288, 1303, 1303], "q = (1/2, 0, 1/2)": [32, 32, 33, 33, 40, 40, 46, 46, 49, 49, 59, 59, 64, 64, 76, 76, 87, 87, 95, 95, 99, 99, 102, 102, 112, 112, 115, 115, 124, 124, 130, 130, 150, 150, 155, 155, 163, 163, 166, 166, 189, 189, 201, 201, 219, 219, 243, 243, 315, 315, 319, 319, 332, 332, 336, 336, 346, 346, 362, 362, 430, 430, 435, 435, 491, 491, 493, 493, 520, 520, 531, 531, 535, 535, 542, 542, 564, 564, 566, 566, 584, 584, 584, 584, 647, 647, 648, 648, 727, 727, 734, 734, 737, 737, 744, 744, 1023, 1023, 1032, 1032, 1085, 1085, 1092, 1092, 1188, 1188, 1202, 1202, 1212, 1212, 1217, 1217, 1241, 1241, 1243, 1243, 1281, 1281, 1304, 1304], "q = (1/2, 1/2, 1/2)": [33, 33, 36, 36, 39, 39, 43, 43, 52, 52, 59, 59, 72, 72, 77, 77, 85, 85, 92, 92, 101, 101, 101, 101, 112, 112, 118, 118, 127, 127, 129, 129, 150, 150, 153, 153, 160, 160, 166, 166, 192, 192, 192, 192, 229, 229, 238, 238, 315, 315, 319, 319, 333, 333, 336, 336, 349, 349, 359, 359, 432, 432, 434, 434, 491, 491, 493, 493, 522, 522, 530, 530, 535, 535, 541, 541, 564, 564, 566, 566, 584, 584, 584, 584, 647, 647, 648, 648, 730, 730, 733, 733, 737, 737, 742, 742, 1027, 1027, 1027, 1027, 1086, 1086, 1091, 1091, 1193, 1193, 1194, 1194, 1216, 1216, 1217, 1217, 1238, 1238, 1243, 1243, 1285, 1285, 1301, 1301]}, "dispersion_cm-1": {"(ζ, 0, 0)": {"ζ = 0": [0, 0, 0, 31, 31, 31, 36, 40, 44, 48, 48, 52, 60, 60, 66, 73, 74, 80, 80, "…", 1243, 1280, 1282, 1285, 1318], "ζ = 1/4*": [-15, -13, 26, 26, 31, 42, 44, 46, 52, 52, 53, 57, 62, 68, 74, 74, "…", 1246, 1273, 1288, 1289, 1312], "ζ = 1/2": [29, 37, 37, 39, 43, 47, 49, 49, 50, 52, 56, 60, 66, 66, 67, 68, "…", 1245, 1271, 1296, 1299, 1309]}, "(0, ζ, 0)": {"ζ = 0": [0, 0, 0, 31, 31, 31, 36, 44, 44, 48, 48, 54, 60, 61, 66, 71, 74, 77, "…", 1236, 1279, 1280, 1298, 1300], "ζ = 1/4*": [7, 12, 18, 23, 32, 36, 37, 42, 43, 45, 47, 57, 57, 63, 68, "…", 1235, 1279, 1280, 1298, 1300], "ζ = 1/2": [14, 14, 22, 22, 34, 34, 40, 40, 44, 44, 49, 49, 61, 61, 68, 68, 74, 74, 89, 89, 95, 95, 99, 99, 103, 103, 113, 113, 133, 133, "…", 1209, 1209, 1228, 1228, 1234, 1234, 1280, 1280, 1299, 1299]}, "(0, 0, ζ)": {"ζ = 0": [0, 0, 0, 31, 31, 31, 36, 40, 44, 48, 49, 52, 60, 60, 66, 72, 74, 80, "…", 1243, 1251, 1280, 1285, 1318], "ζ = 1/4*": [12, 15, 25, 30, 31, 35, 37, 40, 45, 52, 53, 55, 59, 64, 66, "…", 1240, 1258, 1273, 1296, 1315], "ζ = 1/2": [25, 25, 26, 26, 35, 35, 41, 41, 50, 50, 58, 58, 62, 62, 68, 68, 73, 73, 79, 79, 89, 89, 102, 102, 107, 107, 120, 120, 127, 127, "…", 1215, 1215, 1218, 1218, 1235, 1235, 1266, 1266, 1307, 1307]}}, "density_of_states": {"bin_width_cm-1": 100, "percent_of_modes": [18, 17, 5, 10, 7, 13, 3, 7, 0, 0, 7, 3, 9, 1]}, "mean_frequency_cm-1": 489, "mean_frequency_by_element_cm-1": {"Hg": 73, "S": 658, "O": 501}, "debye_temperature_of_the_mean_frequency_K": 939, "widest_gap_cm-1": 207, "branch_groups": [{"branches": 48, "range_cm-1": [0, 251], "kinetic_energy_percent": {"O": 61, "Hg": 25, "S": 14}}, {"branches": 8, "range_cm-1": [314, 337], "kinetic_energy_percent": {"O": 89, "S": 11}}, {"branches": 4, "range_cm-1": [344, 366], "kinetic_energy_percent": {"O": 89, "S": 10}}, {"branches": 4, "range_cm-1": [427, 439], "kinetic_energy_percent": {"O": 98}}, {"branches": 4, "range_cm-1": [490, 494], "kinetic_energy_percent": {"O": 92}}, {"branches": 8, "range_cm-1": [515, 555], "kinetic_energy_percent": {"O": 66, "S": 33}}, {"branches": 8, "range_cm-1": [563, 593], "kinetic_energy_percent": {"O": 78, "S": 22}}, {"branches": 4, "range_cm-1": [645, 650], "kinetic_energy_percent": {"O": 73, "S": 27}}, {"branches": 8, "range_cm-1": [722, 812], "kinetic_energy_percent": {"O": 74, "S": 26}}, {"branches": 4, "range_cm-1": [1019, 1043], "kinetic_energy_percent": {"O": 96}}, {"branches": 4, "range_cm-1": [1085, 1099], "kinetic_energy_percent": {"O": 83, "S": 17}}, {"branches": 16, "range_cm-1": [1168, 1319], "kinetic_energy_percent": {"O": 55, "S": 45}}], "zero_point_energy_meV_per_atom": 91.0, "vibrational_free_energy_meV_per_atom": {"50 K": 90, "100 K": 87, "200 K": 74, "298 K": 55, "600 K": -35, "1000 K": -206}, "vibrational_entropy_J_per_K_mol_atoms": {"50 K": 3.8, "100 K": 8.5, "200 K": 15.9, "298 K": 21.7, "600 K": 35.0, "1000 K": 46.5}, "isochoric_heat_capacity_J_per_K_mol_atoms": {"50 K": 5.0, "100 K": 8.5, "200 K": 13.1, "298 K": 16.3, "600 K": 21.3, "1000 K": 23.4}, "isochoric_specific_heat_at_298_K_J_per_g_K": 0.432, "mean_on_site_force_constant_N_per_m": {"Hg": 114, "S": 1191, "O": 369}, "rms_displacement_along_one_axis_at_298_K_Å": null, "rms_displacement_along_one_axis_at_0_K_Å": null, "rms_displacement_by_axis_at_298_K_Å": null}, "structure": {"cell": {"a": 5.225, "b": 13.029, "c": 9.611, "beta": 120.54}, "sites": [["Hg", "4e", 0.1398, 0.1573, 0.326], ["S", "4e", 0.2647, 0.6777, 0.5944], ["S", "4e", 0.3632, 0.0196, 0.6915], ["O", "4e", 0.0176, 0.1687, 0.0547], ["O", "4e", 0.2049, 0.5159, 0.2699], ["O", "4e", 0.2233, 0.1068, 0.5853], ["O", "4e", 0.2467, 0.7383, 0.7168], ["O", "4e", 0.3161, 0.5598, 0.6614], ["O", "4e", 0.4504, 0.5615, 0.1202], ["O", "4e", 0.4821, 0.2023, 0.9225]], "relaxed_in": "r²SCAN", "starting_structure": "a calculated one from the Materials Project"}, "ground_state": {"method": "r²SCAN", "program": "dft", "energy_above_hull_meV_per_atom": 0, "magnetic_order": "none"}, "notes_on_the_results": {"notes": ["No mode is imaginary at the wavevectors that were calculated. Between them the interpolation dips to 18i cm⁻¹ in a few modes, which is probably its own error. Calculated directly at q = (1/5, 0, 0), where it gave 18i, the lowest mode is 19 cm⁻¹.", "The zone's boundary is listed only where a wave doubles the cell. The softest mode there has 54% of its kinetic energy on Hg, 30% on O and 16% on S, and moves the atoms mostly along c.", "The displacements are unsettled and may be far off, and the sums at 50 to 200 K are less sure than the rest, since they rest on the longest waves, which the interpolation makes too soft.", "A mode at Γ or on the zone's boundary is too soft, beside the calculation's noise, to be sure of its frequency or that it's real.", "The dispersion's lines are in the reciprocal axes of the conventional cell, and run from Γ up to the wave that doubles the primitive cell. A point with * is interpolated, which is least sure for the lowest branches, and can make a real mode imaginary. At ζ = 0 the longitudinal modes have their shift for that direction. Here the interpolation may well make the lowest modes too soft. Only the lowest and the highest modes are listed, and … stands for the rest."]}, "run_times": {"this_property": ["r²SCAN single point, 302 runs: from 13 s (40 atoms, 32 k-points) to 5.7 min (200 atoms, 6 k-points) on 16 vCPUs, summing to 4.5 h.", "r²SCAN DFPT permittivity and Born charges with their ground state (40 atoms, 24 k-points, further k-points of its own for the field's response): 24 s on 16 vCPUs (AMD EPYC).", "phonopy, phonon spectrum and thermal properties from given force constants (40 atoms): 39 s on 4 vCPUs (Intel Xeon).", "phonopy, phonon density of states from given force constants (40 atoms): 4 s on 4 vCPUs (Intel Xeon).", "phonopy, phonon dispersion from given force constants (40 atoms): 2 s on 4 vCPUs (Intel Xeon).", "Together these used 72 vCPU-hours."]}}